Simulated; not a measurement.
{"formula": "La2BiO2", "space_group": "I4/mmm", "property": "Raman spectrum", "method": {"name": "harmonic modes at Γ, from force constants by perturbation theory in r²SCAN", "program": "The DFT code, with our own scripts for the modes and their symmetries", "known_error": "In our tests on 8 metals, half of 23 measured Raman lines were met within 2.1%, but three were 13 to 15% off."}, "notes": ["The lines' areas aren't calculated.", "The k-points can move a metal's low modes far: in our tests a denser mesh raised one by half in one metal, and made a large imaginary one real in another.", "Wavevectors q are in the reciprocal axes of the conventional cell.", "The vibrations are calculated without spin–orbit coupling, which can shift them with such heavy atoms."], "caution": "Some of these results are doubtful; see the notes after them.", "values": {"lines_allowed_by_symmetry": 4, "strongest_line_cm-1": null, "strongest_line_percent_of_area": null, "strongest_line_efficiency_1e-9_per_cm_per_sr": null, "total_efficiency_1e-9_per_cm_per_sr": null, "lines": [{"frequency_cm-1": 121, "symmetry": "Eg", "kinetic_energy_and_motion": "La 100%"}, {"frequency_cm-1": 197, "symmetry": "A1g", "kinetic_energy_and_motion": "La 100%"}, {"frequency_cm-1": 292, "symmetry": "B1g", "kinetic_energy_and_motion": "O 100%; stretches La–O"}, {"frequency_cm-1": 431, "symmetry": "Eg", "kinetic_energy_and_motion": "O 100%; stretches La–O"}], "optical_modes_by_where_symmetry_allows_them": {"Raman": "A1g + B1g + 2Eg", "infrared": "2A2u + 2Eu"}}, "structure": {"cell": {"a": 4.078, "c": 14.244}, "sites": [["La", "4e", 0, 0, 0.3352], ["Bi", "2a", 0, 0, 0], ["O", "4d", 0, 0.5, 0.25]], "relaxed_in": "r²SCAN", "starting_structure": "a calculated one from the Materials Project"}, "ground_state": {"method": "r²SCAN", "program": "dft", "energy_above_hull_meV_per_atom": 0, "magnetic_order": "none"}, "notes_on_the_results": {"notes": ["In r²SCAN the crystal has no gap, so any laser would be in resonance.", "Its harmonic spectrum, by frozen waves, has a mode of 29i cm⁻¹ at q = (1/4, 1/4, 0), so the crystal may distort at 0 K, and all of this is for the undistorted structure."]}, "run_times": {"this_property": ["r²SCAN DFPT Γ-point phonons with their ground state (5 atoms, 800 k-points): 8.3 min on 16 vCPUs (AMD EPYC)."]}}